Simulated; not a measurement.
{"formula": "C8H16O4", "space_group": "I4", "property": "orbital make-up of the electronic states", "method": {"name": "r²SCAN+rVV10, with Löwdin's projections of the states", "program": "our DFT code", "known_error": "In our tests on 61 crystals, our DFT code and VASP agreed within 0.05 eV on a centre and 1 point on a share nine times in ten, but another choice of orbitals often changes a share by 10 to 60% of itself, and typically moves a centre by 0.1 eV, or by 0.3 for an early metal's d and 0.7 for a metal's p."}, "notes": ["Our DFT code projects the states on free atoms' orbitals, made orthogonal by Löwdin's method, and our own script averages over energy, so counts and shares are approximate.", "A shell's centre is the mean energy of the middle 80% of its filled states, over all its element's atoms, and its marks are the means around their 10% and 90% points. Its count includes its share of the bonds, so a formally empty shell has one too.", "What a shell has below the lowest energy that is counted, as in the 2s bands of N, O and F, is left out, so its count can be short.", "Energies are from the valence-band top, and states are counted down to −12 eV. A shell may have gaps between its marks, so its centre is a mean and needn't be a level. Weight in a distant band can pull a mark far out, and the centre too.", "The shares of the highest filled and the lowest empty state are means over any states that are degenerate with them. Those within 0.3 eV can differ, since a flatter band nearby can outweigh that state.", "The remaining notes are on the crystal's structure and ground state.", "In a crystal of molecules, the gap in r²SCAN+rVV10 was typically 35 to 45% narrower than by G₀W₀ in our tests."], "caution": "Some of these results are doubtful; see the notes after them.", "values": {"filled_shells": {"C 2p": {"electrons_per_atom": 2.8, "centre_eV": -4.22, "lower_mark_eV": -8.0, "upper_mark_eV": -2.0}, "H 1s": {"electrons_per_atom": 0.7, "centre_eV": -4.18, "lower_mark_eV": -9.2, "upper_mark_eV": -1.6}, "O 2p": {"electrons_per_atom": 4.5, "centre_eV": -2.89, "lower_mark_eV": -8.3, "upper_mark_eV": -0.3}}, "shares_within_0.3_eV_of_the_valence_band_top_percent": {"O 2p": 86, "H 1s": 7, "C 2p": 5, "the rest": 2}, "shares_within_0.3_eV_of_the_conduction_band_bottom_percent": {"H 1s": 41, "C 2p": 12, "O 2p": 1, "the rest": 45}, "shares_of_the_highest_filled_state_percent": {"O 2p": 71, "H 1s": 15, "C 2p": 9, "the rest": 4}, "shares_of_the_lowest_empty_state_percent": {"H 1s": 43, "C 2p": 8, "O 2p": 1, "the rest": 48}}, "structure": {"cell": {"a": 10.316, "c": 3.996}, "sites": [["C", "8c", 0.0492, 0.1583, 0], ["C", "8c", 0.0922, 0.2951, 0.073], ["H", "8c", 0.0221, 0.364, 0.9723], ["H", "8c", 0.0428, 0.1378, 0.7308], ["H", "8c", 0.0983, 0.3086, 0.3436], ["H", "8c", 0.1869, 0.3144, 0.9633], ["O", "8c", 0.0749, 0.8575, 0.1455]], "relaxed_in": "r²SCAN+rVV10", "starting_structure": "a measured one from the Crystallography Open Database"}, "ground_state": {"method": "r²SCAN+rVV10", "program": "our DFT code", "energy_above_hull_meV_per_atom": 154, "magnetic_order": "none"}, "notes_on_the_results": {"notes": ["The rest of the states lies in shells that aren't named, such as most elements' outer s, or in no orbital, as between the atoms. At the conduction-band bottom it is so large that the named shells are a poor description.", "The remaining notes are on the crystal's structure and ground state.", "Its volume ends 6% smaller than in the measured structure from which it began. The calculation leaves out thermal and zero-point expansion.", "Another structure of this formula, a measured one (COD 7225252) in space group P-1, made of separate C₄H₈O₂ molecules, lies 23 meV per atom below the crystal."]}, "run_times": {"this_property": ["Our DFT code, r²SCAN+rVV10 single point with density of states (28 atoms, 7×7×7 k-mesh, 15×15×15 k-mesh for the density of states): 55 s on 16 vCPUs (AMD EPYC)."]}}